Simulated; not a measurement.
{"formula": "SrRh2SnSb", "space_group": "P4/nmm", "property": "Mössbauer parameters", "of": {"nucleus": "119Sn"}, "method": {"name": "r²SCAN", "program": "dft", "known_error": "In our tests its isomer shifts missed 27 measured ones by 0.12 mm/s on average, and its splittings were typically a quarter off, and too large for tin(II)."}, "notes": ["The parameters are for atoms at rest. Velocities are for the γ ray of 23.87 keV. The splitting has the sign of eQVzz, for the excited level's tabulated quadrupole moment Q of −132 mb (Stone, IAEA, INDC(NDS)-0833, 2021).", "The hyperfine field rests on the calculated magnetic order, leaves out its orbital and dipolar parts, and isn't given as a value. At Sb in Pd₂MnSb it was 15% too large (Phys. Rev. C 13, OSTI 7362589).", "The isomer shift is against CaSnO₃ or SnO₂, from the density at the nucleus by a straight line that is fitted to the measured shifts of 27 sites. How well it ranks similar crystals hasn't been tested.", "Spin–orbit coupling is left out, which can move the gradients at and beside Sn and Sb. In our tests it moved some heavy elements' by next to nothing, and Bi's in Bi₂Se₃ by over half.", "The gradients are those of the magnetic state, whose order, uneven filling of the orbitals or slight distortion can give a site a gradient or an asymmetry that the structure's symmetry forbids."], "caution": "The crystal's structure or ground state is in some doubt; see the notes after the results.", "structure": {"origin_choice": 2, "cell": {"a": 4.489, "c": 10.916}, "sites": [["Sr", "2c", 0.25, 0.25, 0.2479], ["Rh", "2a", 0.75, 0.25, 0], ["Rh", "2c", 0.25, 0.25, 0.6326], ["Sn", "2b", 0.75, 0.25, 0.5], ["Sb", "2c", 0.25, 0.25, 0.8723]], "relaxed_in": "r²SCAN", "starting_structure": "a calculated one from the Open Quantum Materials Database"}, "values": {"sites": {"Sn": {"isomer_shift_mm_per_s": 1.7, "quadrupole_splitting_mm_per_s": 0.91, "Vzz_1e21_V_per_m2": -11.0, "asymmetry": 0, "Vzz_axis": "along c", "contact_hyperfine_field_T": null}}}, "ground_state": {"method": "r²SCAN", "program": "dft", "energy_above_hull_meV_per_atom": 0, "magnetic_order": "antiferromagnetic", "kind_of_order_is_decided_in_this_method": false}, "notes_on_the_results": {"notes": ["At Sn the calculation gives a contact hyperfine field of zero.", "By Löwdin's projections, Sn's valence shell holds 1.30 s and 2.66 p electrons, of which the p orbital along the axis of Vzz holds 1.01 electrons, and the two across it 0.83 each on average. These counts move charge from anions to cations, so they compare only between sites with like neighbours, and to about 0.03 electron. In our tests an imbalance of under 0.2 electron followed the gradient poorly. In a few test crystals an s electron was worth about +3.6 mm/s of shift, and a p electron −0.4.", "The remaining notes are on the crystal's structure and ground state.", "The magnetic order is undecided, since the lowest states are too close to rank with confidence. DFT often gives a metal weak moments that the real one lacks, so this one's may not be real."]}, "run_times": {"this_property": ["r²SCAN single point with electric field gradients, 2 runs (20 atoms, spin-polarised): 47 s (256 k-points) and 87 s (392 k-points) on 16 vCPUs (AMD EPYC).", "r²SCAN single point (20 atoms, 256 k-points, spin-polarised): 69 s on 16 vCPUs (AMD EPYC).", "Together these used 54 vCPU-minutes."]}}